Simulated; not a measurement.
{"formula": "PbBr2", "space_group": "Pnma", "property": "band gap under pressure", "method": {"name": "r²SCAN+rVV10, from cells of slightly less and more volume with the shape and atoms relaxed, at 0 K", "program": "dft", "known_error": "In our tests of r²SCAN on nine mostly stiff crystals without moments, the gap's dE/d ln V was on average 1.0 eV from the measured one and its dE/dP 7 meV per GPa, though a soft crystal's error per GPa can be many times that."}, "notes": ["The slopes leave out spin–orbit coupling, which can change them.", "The remaining notes are on the crystal's structure and ground state.", "Without spin–orbit coupling, the gap in r²SCAN+rVV10 of a halide of Tl or Pb is typically about 10% too narrow.", "With spin–orbit coupling a gap in r²SCAN+rVV10 is usually too narrow, so it needn't be nearer the real one than the gap without."], "caution": "Some of these results are doubtful; see the notes after them.", "values": {"gap_slope_with_pressure_meV_per_GPa": 26.0, "gap_slope_with_log_volume_eV": -0.69, "least_direct_gap_slope_with_log_volume_eV": -0.76, "hydrostatic_bulk_modulus_GPa": 26.5}, "structure": {"cell": {"a": 8.004, "b": 4.725, "c": 9.58}, "sites": [["Pb", "4c", 0.2344, 0.25, 0.0895], ["Br", "4c", 0.0172, 0.25, 0.8384], ["Br", "4c", 0.1419, 0.25, 0.4206]], "relaxed_in": "r²SCAN+rVV10", "starting_structure": "a measured one from the Crystallography Open Database"}, "ground_state": {"method": "r²SCAN+rVV10", "program": "dft", "energy_above_hull_meV_per_atom": 0, "band_gap_eV": 3.54, "band_gap_with_spin_orbit_eV": 2.89, "magnetic_order": "none"}, "notes_on_the_results": {"notes": ["With 2% less and more volume (steps of 0.02 in ln V), and the shape and atoms relaxed, the pressure changes by +0.57 and −0.49 GPa, which is a bulk modulus of 26.5 GPa. Each 1% of volume changes a by 0.42%, b by 0.13% and c by 0.44%.", "The r²SCAN+rVV10 gap changes by +12 meV when squeezed and by −15 meV when stretched, so dE/d ln V is −0.69 eV and dE/dP is 26.0 meV per GPa.", "The least direct gap changes by +13 meV when squeezed and by −18 meV when stretched, so its dE/d ln V is −0.76 eV and its dE/dP is 28.9 meV per GPa.", "A slope of under 1 eV in the volume is within the method's error, so even its sign is unsure."]}, "run_times": {"this_property": ["r²SCAN+rVV10 relaxation in a fixed cell, 8 runs (12 atoms, 108 k-points): from 7 s (1 step) to 15 s (4 steps) on 16 vCPUs (AMD EPYC), summing to 88 s.", "r²SCAN+rVV10 single point with band energies, 3 runs (12 atoms, 45 k-points): from 7 s (bands at 32 k-points) to 8 s (bands at 57 k-points) on 16 vCPUs (AMD EPYC), summing to 23 s.", "Together these used 30 vCPU-minutes."]}}